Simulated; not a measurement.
{"material": "amorphous Zn₄₀Ga₂₄Si₂₁Sn₁₅ oxide", "nominal_atomic_percent": {"Ga": 9.68, "O": 59.68, "Si": 8.47, "Sn": 6.05, "Zn": 16.13}, "how_its_cells_were_made": "The learned potential PET-MAD-S 1.6 cooled 6 melts of about 102 atoms (starting temperature 3300 to 4100 K) at 72 to 90 K/ps, with its pressure corrected to DFT's, to 45% of their starting temperature, and then to 300 K in a few ps. VASP, in r²SCAN+rVV10 without spin, then relaxed each glass's atoms and volume at 0 K. Springs kept the hot anions from pairing. So fast a quench leaves more disorder than a real glass has, and the composition may really crystallise or unmix.", "cell": "Number 2 of 6. One cell's values scatter about the glass's.", "atoms_in_the_cell": {"Ga": 10, "O": 61, "Si": 9, "Sn": 6, "Zn": 16}, "structure": {"method": "A learned potential's quench, last relaxed in r²SCAN+rVV10 by our DFT code.", "cubic_cell_side_angstrom": 11.002, "positions_angstrom": {"Ga": [[5.57, 2.01, 2.89], [5.43, 10.81, 0.71], [5.57, 5.85, 0.39], [4.57, 5.17, 6.0], [9.21, 7.14, 7.36], [1.05, 4.21, 10.63], [8.73, 7.01, 4.33], [10.08, 4.4, 8.4], [6.41, 5.79, 8.39], [0.82, 0.84, 0.01]], "O": [[10.27, 6.11, 3.89], [7.69, 9.32, 8.71], [1.88, 8.58, 0.96], [0.79, 10.38, 7.09], [1.12, 1.75, 8.15], [0.54, 5.64, 0.76], [7.15, 1.12, 3.13], [1.13, 3.65, 5.78], [10.43, 8.36, 8.14], [10.08, 5.58, 6.95], [1.39, 3.77, 3.05], [10.56, 2.42, 4.4], [6.21, 9.65, 4.93], [7.89, 2.35, 10.59], [0.99, 4.52, 8.76], [7.39, 5.67, 4.12], [5.65, 6.39, 6.86], [0.29, 2.61, 0.01], [2.23, 6.56, 2.94], [6.24, 3.7, 3.12], [3.34, 10.46, 5.41], [3.11, 5.11, 7.06], [8.72, 8.54, 3.29], [2.83, 4.43, 0.21], [0.96, 9.08, 3.39], [1.14, 10.45, 9.66], [5.66, 3.97, 0.1], [9.64, 4.69, 10.15], [7.31, 6.2, 0.94], [4.21, 5.25, 4.22], [9.25, 1.28, 1.47], [8.2, 7.68, 5.95], [6.34, 1.22, 7.13], [5.84, 9.86, 2.32], [4.91, 1.55, 1.29], [3.19, 11.0, 8.16], [2.65, 1.13, 10.91], [3.62, 3.08, 8.85], [8.19, 3.21, 4.86], [2.69, 7.22, 9.98], [9.21, 3.8, 2.27], [6.77, 3.97, 8.72], [5.98, 3.94, 5.87], [5.54, 6.67, 9.77], [3.14, 10.28, 2.44], [7.24, 10.81, 0.3], [9.66, 0.32, 10.17], [2.07, 8.09, 7.31], [4.28, 7.83, 4.09], [9.14, 0.07, 4.23], [10.98, 8.31, 5.62], [0.65, 10.87, 1.54], [3.51, 2.13, 6.35], [4.66, 9.64, 10.57], [5.35, 9.1, 7.57], [5.52, 1.75, 9.82], [4.33, 6.4, 1.67], [4.61, 1.09, 4.13], [1.99, 1.5, 4.35], [8.07, 6.54, 8.68], [9.33, 3.05, 7.44]], "Si": [[3.83, 6.5, 3.31], [1.59, 0.23, 8.27], [6.89, 4.17, 4.57], [0.61, 8.76, 7.03], [8.46, 0.81, 0.14], [6.5, 3.01, 10.02], [3.33, 1.09, 5.13], [1.12, 2.86, 4.32], [1.65, 9.76, 2.09]], "Sn": [[2.3, 6.58, 0.82], [7.5, 10.11, 3.48], [2.18, 3.33, 7.49], [4.46, 9.8, 3.82], [8.98, 1.95, 3.35], [3.81, 2.65, 10.82]], "Zn": [[9.54, 3.23, 0.44], [7.71, 4.95, 2.25], [6.31, 8.12, 6.2], [5.91, 8.66, 9.43], [7.51, 2.67, 7.1], [2.52, 6.41, 8.31], [10.96, 4.88, 2.54], [10.41, 9.71, 4.23], [0.8, 7.27, 4.1], [8.49, 6.12, 10.49], [9.48, 9.79, 9.14], [10.01, 3.88, 5.78], [2.76, 9.33, 10.3], [6.77, 10.55, 7.66], [3.56, 9.4, 7.11], [4.59, 1.48, 7.99]]}}, "density": {"method": "The volume that VASP's r²SCAN+rVV10 gave after the learned potential's quench.", "known_error": "It was 4% from the measured density (root mean square) in 45 oxide glasses and dense films.", "g_per_cm3": 4.59}, "thermal_conductivity": {"method": "Calculated by the harmonic theory of Allen and Feldman, in r²SCAN+rVV10 without spin, by our plane-wave PAW DFT code. That relaxed the cell's atoms again at its volume, to 0.003 eV/Å, and found its force constants by perturbation theory, at 500 eV and Γ. They were interpolated to 4×4×4 wavevectors, with the long-ranged forces of the Born charges. A mode's diffusivity sums its couplings to the others by the heat flux, and we gave that sum's delta function a Gaussian's standard deviation of 1.1 meV, which is four spacings of the lower half of the modes. The modes have Bose–Einstein statistics, and the structure is frozen at every temperature. Anharmonicity, the long free paths of sound waves, any electrons' heat and a film's interfaces are left out.", "known_error": "It usually reads low, and it failed its check on films. For about 55 bulk oxide glasses at room temperature, it gave a median 0.8 of the measured value, and 0.65 to 1.1 for eight in ten. About a quarter of those were measured as diffusivities, which we multiplied by our own heat capacities. For 19 oxide and nitride films the median was 0.8 too, but that range was 0.5 to 1.6, and it predicted the changes between one laboratory's films no better than assuming none. In–Zn and In–Ga–Zn oxides read 0.45 to 0.75, and no oxide of Hf or Zr could be checked. Other temperatures are nearly unchecked, and the cold values can be much lower still, as Si₃N₄'s was at 100 K.", "at_300_k_w_per_m_k": 0.636, "along_x_y_and_z_at_300_k_w_per_m_k": [0.669, 0.618, 0.621], "by_temperature_w_per_m_k": {"100 K": 0.385, "150 K": 0.492, "200 K": 0.56, "250 K": 0.605, "300 K": 0.636, "400 K": 0.675, "500 K": 0.698, "600 K": 0.711}}, "dielectric_response": {"method": "Perturbation theory in r²SCAN+rVV10 by our DFT code, on a shifted 2×2×2 mesh, with the ions' part from the harmonic modes at Γ. One soft mode can dominate that part in a cell.", "known_error": "These weren't themselves checked against measurements. In 356 oxide cells both constants were a median 2% above those of a method in VASP, whose static constant erred by about 25% against measured oxides. That one was 1.6 to 1.8 times too high for five of nine films with much La or Zr, and only 0.4 to 0.6 of the four highest measured constants, those of Nb₂O₅, SrTa₂O₆, LaLuO₃ and a bismuth borate.", "electronic_dielectric_constant": 3.27, "static_dielectric_constant": 9.15, "mean_born_charges_e": {"Ga": 2.84, "O": -1.86, "Si": 3.22, "Sn": 3.87, "Zn": 2.05}}, "run_times": ["r²SCAN+rVV10 relaxation, perturbation theory with a field and Allen–Feldman sums in our DFT code (102 atoms): 611 s on 16 vCPUs (AMD EPYC)."]}